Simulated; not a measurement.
{"formula": "Mn2Zr3S8", "space_group": "C2/m", "property": "effective masses", "method": {"name": "r²SCAN without spin–orbit coupling or phonons, as the bare bands' conductivity masses, averaged over each edge's carriers at 300 K", "program": "The DFT code and BoltzTraP2 26.3.1", "known_error": "We have no test on magnets, whose masses depend strongly on the functional."}, "notes": ["A carrier's mass is the harmonic mean over directions.", "The distance to the next band is the least at one k-point, among the states within 0.1 eV of the edge.", "The moments are held in their order, which a real crystal may have lost at 300 K. Another order, even of nearly the same energy, can halve or double a heavy mass.", "The remaining notes are on the crystal's structure and ground state.", "r²SCAN can choose the wrong magnetic order, or give one to a crystal that really has none."], "caution": "Some of these results are doubtful; see the notes after them.", "structure": {"cell": {"a": 11.996, "b": 7.337, "c": 6.456, "beta": 95.66}, "sites": [["Mn", "4i", 0.2818, 0, 0.9399], ["Zr", "2a", 0, 0, 0], ["Zr", "4h", 0, 0.2543, 0.5], ["S", "4i", 0.1185, 0, 0.3486], ["S", "4i", 0.3807, 0, 0.6309], ["S", "8j", 0.1278, 0.239, 0.851]], "relaxed_in": "r²SCAN", "starting_structure": "a calculated one from the Alexandria database"}, "values": {"electron_mass_mₑ": 0.8, "electron_masses_by_direction_mₑ": {"along b": 0.38, "at 12° from c": 1.0, "at 12° from the normal to the bc plane": 8.0}, "electron_density_of_states_mass_mₑ": 1.5, "effective_density_of_conduction_states_at_300_K_per_cm3": 4.7e+19, "distance_to_the_next_conduction_band_of_its_spin_eV": 0.14, "hole_mass_mₑ": 2.0, "hole_masses_by_direction_mₑ": {"along b": 0.83, "at 6° from the normal to the ab plane": 5.5, "at 6° from a": 9.1}, "hole_density_of_states_mass_mₑ": 3.2, "effective_density_of_valence_states_at_300_K_per_cm3": 1.4e+20, "distance_to_the_next_valence_band_of_its_spin_eV": 0.47}, "ground_state": {"method": "r²SCAN", "program": "dft", "energy_above_hull_meV_per_atom": 37, "magnetic_order": "antiferromagnetic"}, "notes_on_the_results": {"notes": ["The gap of these bands, 0.64 eV, is well under HSE06's, 1.32, so their edges may be other states than the real ones, or have other shapes.", "The magnetic cell is twice as large as the crystal's primitive cell. That folds the bands, so the next band can be the same one, brought from another wavevector.", "The remaining notes are on the crystal's structure and ground state.", "Without a U, the gap in r²SCAN of a compound with moments on an open d shell can be several times too narrow."]}, "run_times": {"this_property": ["r²SCAN single point with band energies, 6 runs (26 atoms, 72 k-points, spin-polarised): from 56 s (bands at 1 k-point) to 4.4 min (bands at 320 k-points) on 16 vCPUs (Intel Xeon), summing to 14 min.", "BoltzTraP2, band interpolation and Boltzmann transport (26 atoms, 14 bands, 459 irreducible k-points): 4 s on 4 vCPUs (AMD EPYC).", "Together these used 3.8 vCPU-hours."]}}